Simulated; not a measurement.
{"material": "amorphous SiO₂/largely crystalline HfO₂ with an oxide layer of 50% P and 50% W", "family": "dipole layers between amorphous silica and largely crystalline hafnia", "design": {"dopant": "W", "codopant": "P", "share": 50}, "added_cations_1e14_per_cm2": {"P": 3.63, "W": 3.63}, "method": "Learned potentials made this structure. NEP89 quenched the two films, and PET-MAD relaxed them, and then, with every mass set to 25 u, melted the middle of the stack at 5000 K, held it at 3200 K for 4.5 ps, cooled it to 1400 K in 9 ps and then to 100 K, and relaxed it. r²SCAN at 500 eV (PAW, Γ point, dipole correction) then relaxed it for up to 12 steps, towards 0.12 eV/Å. Atoms tagged 0 stayed where the potentials put them, and those tagged 2 moved as one body. The undoped stacks' and crystalline oxides' values were calculated beforehand in the DFT code, with the same PAW files. A threshold shift is the vacuum step of a blank, which is the same stack with a layer of HfO₂, less this stack's. In trials with P alone, no chain of bonds joined the silica to the hafnia in 3 of 16 cells. The shift of such a cell is that of two separate faces with the oxide between them, and not of a bonded gate stack.", "check_against_measurements": "This method missed its check: for six elements, differences between mean shifts were 0.32 V off, where 0.25 was allowed and predicting no change gives 0.44. That supports a large change's direction, and not its size. The other quantities are unchecked. No measured shift was compared for P. No measured shift was compared for W.", "limits": "There is no silicon channel, gate metal or fixed charge, and the layer was put at the interface by hand. The potentials have no explicit long-range electrostatics. PET-MAD's energies favour large dipoles more than r²SCAN's do, so it probably exaggerates differences between layers. The slab's free faces can set its gap. The melt's height is fixed by an assumed volume for each oxide, which the added thickness mostly repeats.", "note": "This is one small glass. Its step scatters from glass to glass by 0.6 to 1.2 V, depending on the layer, so only the mean of many is a prediction. A state's shares are as the DFT code divides it among the atoms, and another division would give other shares.", "zero_of_the_shifts": "The blank only adds HfO₂ to HfO₂, which should shift nothing, yet its vacuum step lies 0.26 ± 0.05 V from that of the stack with no layer, for an unknown cause. So the zero of these shifts is unsure by about that much, and those from the blank were mostly more negative than the measured ones.", "threshold_shift_of_all_cells_V": {"mean": -0.335, "standard_error": 0.097, "cells": 124, "mean_from_the_stack_with_no_layer": -0.058}, "r2SCAN": {"vacuum_step_hafnia_less_silica_eV": -0.866, "slab_gap_eV": 2.659, "highest_filled_state_shares": {"Si": 0.0, "O": 0.94, "Hf": 0.01, "W": 0.0, "P": 0.04}, "lowest_empty_state_shares": {"Si": 0.02, "O": 0.38, "Hf": 0.02, "W": 0.58, "P": 0.0}, "threshold_shift_V": -0.662, "largest_force_left_eV_per_angstrom": 0.108, "dopants": {"P": {"effective_coordination_number": 3.84, "oxygen_bond_angstrom": 1.538, "share_of_its_oxygens_on_Si": 0.33, "share_of_its_oxygens_on_Hf": 0.33}, "W": {"effective_coordination_number": 4.51, "oxygen_bond_angstrom": 1.839, "share_of_its_oxygens_on_Si": 0.15, "share_of_its_oxygens_on_Hf": 0.55}}, "Si_O_Si_bridges": 44, "oxygens_on_one_Si": 8, "O_O_bonds": 0}, "structure_from_the_learned_potentials": {"cell_angstrom": [10.5, 10.5, 31.0], "elements": "Si O O O O O O O O O Si O Si O O Si Si Si O O O O Si O O O O O Si O O Si O O O Si Si O O O O O O O O Si O Si O O Si Si Si O Si Si Si Si O O Si O O Si O O O Si O O Si O O O Hf Hf Hf O O Hf Hf O O O O Hf O O O Hf O O Hf O O O Hf O O Hf Hf Hf O Hf O O O O Hf O Hf O O O Hf Hf O O O O Hf O Hf O Hf O O O O Hf O O O O O O O Hf O O O O Hf Hf O O O O O W O O O O O O O P P O W O W P O O O P O O O O O W", "tags": "101111111000101100001001001001001111110001001000101111111000110011000111211211111111222211121212121221211221222221112122212122121222112111211222111111111111111111111111111111", "positions_angstrom": [[6.641, 3.005, 11.977], [1.604, 3.578, 8.846], [9.069, 1.564, 9.902], [10.084, 3.905, 10.186], [8.937, 1.681, 16.225], [8.434, 9.633, 9.981], [7.02, 1.417, 12.043], [5.099, 3.304, 11.573], [5.319, 10.252, 10.937], [5.848, 6.997, 9.209], [1.526, 3.075, 7.313], [8.261, 9.441, 5.582], [9.076, 2.862, 10.834], [1.726, 1.472, 7.248], [9.676, 7.784, 11.91], [0.627, 7.222, 11.375], [8.939, 3.014, 6.228], [4.393, 4.19, 7.255], [9.164, 0.213, 7.705], [5.529, 4.785, 6.197], [3.745, 1.704, 9.983], [5.599, 0.946, 6.411], [9.341, 0.075, 6.088], [0.243, 2.578, 14.675], [7.541, 5.536, 7.766], [2.897, 3.779, 6.65], [3.315, 1.681, 12.567], [0.413, 10.182, 5.826], [8.28, 0.438, 9.026], [1.781, 6.925, 12.5], [4.138, 5.215, 8.488], [7.196, 8.347, 6.214], [1.021, 5.849, 10.465], [7.293, 9.157, 12.172], [0.883, 8.303, 10.231], [10.403, 3.668, 13.494], [2.139, 8.745, 9.359], [7.021, 3.78, 13.329], [1.435, 9.415, 8.066], [3.192, 10.084, 6.178], [8.231, 4.339, 5.525], [9.645, 2.771, 12.354], [5.116, 2.912, 7.951], [6.744, 0.899, 8.74], [8.148, 7.096, 10.124], [7.1, 5.345, 6.207], [7.702, 2.66, 7.252], [7.386, 6.855, 8.71], [2.833, 9.838, 10.325], [7.171, 6.848, 5.527], [1.119, 4.284, 10.166], [4.288, 6.45, 9.541], [3.669, 2.635, 11.286], [7.605, 3.554, 10.805], [4.158, 0.121, 9.902], [8.377, 8.439, 11.088], [6.299, 10.469, 12.199], [1.708, 10.411, 6.809], [7.702, 8.119, 7.744], [9.097, 1.572, 5.436], [4.304, 4.254, 14.749], [3.59, 4.969, 13.49], [4.488, 10.1, 8.406], [6.295, 1.896, 7.549], [3.219, 7.584, 9.019], [1.129, 4.553, 12.953], [5.653, 8.899, 6.232], [4.717, 10.113, 6.797], [10.487, 3.394, 6.739], [2.489, 3.828, 11.14], [2.585, 5.463, 12.288], [3.778, 6.004, 11.06], [4.68, 5.892, 25.563], [1.137, 5.849, 21.961], [8.378, 0.885, 18.058], [6.119, 9.395, 24.037], [0.099, 2.478, 20.201], [9.298, 4.667, 14.19], [2.755, 1.165, 17.778], [7.523, 0.458, 21.431], [2.413, 7.728, 21.411], [3.636, 2.346, 20.828], [6.649, 2.328, 21.881], [6.242, 5.973, 21.837], [2.238, 5.894, 25.512], [0.868, 2.394, 24.031], [9.931, 9.394, 25.563], [5.004, 0.645, 23.745], [3.588, 5.93, 21.304], [5.038, 6.017, 19.857], [8.738, 5.961, 21.723], [10.253, 7.644, 23.749], [6.069, 9.354, 18.485], [5.005, 7.643, 23.75], [7.187, 2.129, 19.294], [10.254, 4.145, 23.747], [10.12, 9.37, 20.278], [2.238, 2.395, 25.505], [3.34, 7.611, 19.369], [8.785, 4.143, 25.14], [6.122, 2.394, 24.042], [7.407, 4.281, 21.396], [9.931, 5.894, 25.563], [7.503, 7.712, 21.406], [3.58, 9.342, 21.451], [5.004, 4.143, 23.749], [2.28, 0.642, 23.55], [8.845, 7.524, 19.752], [0.87, 5.895, 24.037], [2.238, 9.398, 25.51], [3.532, 4.142, 25.137], [7.489, 2.397, 25.519], [7.532, 4.14, 23.556], [7.666, 9.996, 19.598], [2.546, 4.164, 21.427], [10.24, 5.867, 20.4], [7.532, 0.65, 23.556], [1.261, 2.384, 21.897], [7.531, 7.644, 23.555], [4.679, 9.393, 25.561], [3.532, 0.642, 25.135], [9.17, 3.83, 20.493], [6.119, 5.893, 24.039], [9.911, 10.002, 18.306], [3.533, 7.642, 25.138], [7.489, 9.398, 25.51], [6.354, 9.407, 21.987], [2.282, 4.146, 23.551], [1.087, 9.466, 21.924], [8.784, 7.644, 25.139], [9.933, 2.393, 25.56], [10.253, 0.644, 23.745], [0.809, 7.662, 20.177], [5.534, 4.058, 20.338], [4.68, 2.392, 25.564], [9.381, 0.996, 20.742], [4.852, 2.698, 18.013], [2.614, 0.507, 21.453], [7.489, 5.895, 25.512], [7.932, 5.53, 16.409], [1.167, 4.257, 20.028], [2.282, 7.644, 23.555], [0.869, 9.394, 24.035], [8.785, 0.644, 25.14], [9.5, 0.388, 14.078], [5.161, 0.433, 19.678], [0.107, 1.97, 18.253], [7.42, 6.639, 13.795], [0.64, 0.588, 16.032], [5.326, 2.272, 19.572], [7.24, 5.46, 19.266], [2.83, 6.837, 17.069], [3.323, 4.934, 18.727], [3.46, 4.625, 16.152], [1.33, 0.399, 19.863], [6.837, 0.123, 17.215], [4.522, 2.641, 14.497], [9.966, 1.26, 15.148], [3.723, 5.518, 17.397], [8.857, 9.225, 21.797], [8.185, 6.397, 18.059], [5.137, 6.031, 17.655], [1.211, 0.469, 17.781], [4.025, 1.22, 13.925], [1.849, 9.034, 17.806], [6.015, 7.765, 19.898], [5.717, 4.913, 15.106], [3.088, 8.158, 17.952], [3.145, 0.511, 14.828], [4.33, 8.865, 17.466], [5.286, 0.346, 13.493], [7.474, 7.961, 17.564], [9.895, 5.863, 18.256], [7.531, 5.15, 14.57]]}, "structure_after_r2SCAN": {"cell_angstrom": [10.5, 10.5, 31.0], "elements": "Si O O O O O O O O O Si O Si O O Si Si Si O O O O Si O O O O O Si O O Si O O O Si Si O O O O O O O O Si O Si O O Si Si Si O Si Si Si Si O O Si O O Si O O O Si O O Si O O O Hf Hf Hf O O Hf Hf O O O O Hf O O O Hf O O Hf O O O Hf O O Hf Hf Hf O Hf O O O O Hf O Hf O O O Hf Hf O O O O Hf O Hf O Hf O O O O Hf O O O O O O O Hf O O O O Hf Hf O O O O O W O O O O O O O P P O W O W P O O O P O O O O O W", "tags": "101111111000101100001001001001001111110001001000101111111000110011000111211211111111222211121212121221211221222221112122212122121222112111211222111111111111111111111111111111", "positions_angstrom": [[6.662, 2.888, 11.881], [1.604, 3.578, 8.846], [9.098, 1.624, 9.79], [10.062, 4.041, 10.092], [8.972, 1.579, 15.868], [8.467, 9.651, 9.998], [7.028, 1.304, 11.796], [5.113, 3.249, 11.567], [5.289, 10.078, 10.92], [5.848, 6.997, 9.209], [1.526, 3.075, 7.313], [8.261, 9.441, 5.582], [9.094, 2.925, 10.709], [1.726, 1.472, 7.248], [9.71, 7.781, 11.91], [0.675, 7.242, 11.422], [8.939, 3.014, 6.228], [4.393, 4.19, 7.255], [9.164, 0.213, 7.705], [5.529, 4.785, 6.197], [3.823, 1.651, 9.95], [5.599, 0.946, 6.411], [9.341, 0.075, 6.088], [0.352, 2.501, 14.456], [7.541, 5.536, 7.766], [2.897, 3.779, 6.65], [3.335, 1.555, 12.484], [0.413, 10.182, 5.826], [8.28, 0.438, 9.026], [1.832, 7.003, 12.545], [4.138, 5.215, 8.488], [7.196, 8.347, 6.214], [1.197, 5.804, 10.606], [7.313, 9.081, 12.151], [0.875, 8.209, 10.168], [10.445, 3.643, 13.357], [2.134, 8.727, 9.344], [7.086, 3.473, 13.31], [1.435, 9.415, 8.066], [3.192, 10.084, 6.178], [8.231, 4.339, 5.525], [9.732, 2.762, 12.184], [5.116, 2.912, 7.951], [6.744, 0.899, 8.74], [8.177, 7.094, 10.106], [7.1, 5.345, 6.207], [7.702, 2.66, 7.252], [7.386, 6.855, 8.71], [2.789, 9.829, 10.319], [7.171, 6.848, 5.527], [1.145, 4.248, 10.189], [4.296, 6.453, 9.527], [3.689, 2.572, 11.252], [7.6, 3.562, 10.752], [4.152, 0.06, 9.908], [8.414, 8.422, 11.076], [6.316, 10.382, 12.125], [1.708, 10.411, 6.809], [7.702, 8.119, 7.744], [9.097, 1.572, 5.436], [4.267, 4.158, 14.606], [3.56, 4.919, 13.384], [4.488, 10.1, 8.406], [6.295, 1.896, 7.549], [3.24, 7.595, 9.0], [1.13, 4.585, 12.838], [5.653, 8.899, 6.232], [4.717, 10.113, 6.797], [10.487, 3.394, 6.739], [2.503, 3.716, 11.096], [2.563, 5.51, 12.21], [3.788, 5.995, 11.031], [4.732, 5.798, 25.212], [1.178, 5.741, 21.607], [8.409, 0.802, 17.714], [6.171, 9.301, 23.686], [0.144, 2.374, 19.848], [9.309, 4.584, 14.051], [2.806, 1.062, 17.367], [7.558, 0.364, 21.082], [2.45, 7.657, 21.076], [3.676, 2.26, 20.495], [6.688, 2.231, 21.523], [6.288, 5.891, 21.492], [2.291, 5.8, 25.161], [0.921, 2.3, 23.68], [9.983, 9.3, 25.212], [5.056, 0.551, 23.394], [3.631, 5.863, 21.021], [5.094, 5.946, 19.589], [8.786, 5.864, 21.37], [10.305, 7.55, 23.398], [6.109, 9.27, 18.112], [5.058, 7.549, 23.399], [7.215, 2.074, 18.918], [10.307, 4.051, 23.396], [10.154, 9.272, 19.934], [2.291, 2.3, 25.154], [3.381, 7.568, 19.074], [8.837, 4.049, 24.789], [6.174, 2.3, 23.69], [7.46, 4.183, 21.034], [9.983, 5.8, 25.212], [7.542, 7.626, 21.069], [3.614, 9.273, 21.127], [5.057, 4.049, 23.398], [2.332, 0.548, 23.198], [8.877, 7.465, 19.421], [0.922, 5.801, 23.686], [2.291, 9.304, 25.159], [3.585, 4.048, 24.786], [7.542, 2.303, 25.168], [7.585, 4.045, 23.205], [7.677, 9.932, 19.237], [2.588, 4.094, 21.061], [10.29, 5.758, 20.064], [7.584, 0.555, 23.205], [1.3, 2.294, 21.544], [7.584, 7.55, 23.204], [4.732, 9.299, 25.21], [3.585, 0.548, 24.784], [9.212, 3.721, 20.153], [6.171, 5.799, 23.688], [9.939, 9.926, 17.981], [3.586, 7.548, 24.788], [7.541, 9.303, 25.159], [6.394, 9.314, 21.632], [2.335, 4.052, 23.2], [1.124, 9.393, 21.562], [8.836, 7.549, 24.788], [9.985, 2.298, 25.209], [10.305, 0.549, 23.394], [0.844, 7.559, 19.844], [5.565, 3.974, 20.018], [4.732, 2.297, 25.212], [9.409, 0.902, 20.364], [4.841, 2.637, 17.692], [2.664, 0.436, 21.12], [7.542, 5.801, 25.161], [7.907, 5.453, 16.166], [1.189, 4.152, 19.676], [2.334, 7.55, 23.204], [0.922, 9.3, 23.684], [8.837, 0.549, 24.789], [9.612, 0.352, 13.701], [5.192, 0.359, 19.32], [0.154, 1.884, 17.886], [7.358, 6.395, 13.44], [0.659, 0.446, 15.712], [5.36, 2.195, 19.234], [7.29, 5.378, 18.986], [2.834, 6.73, 16.817], [3.344, 4.879, 18.544], [3.42, 4.491, 16.0], [1.39, 0.343, 19.506], [6.886, 0.034, 16.846], [4.453, 2.539, 14.416], [10.038, 1.171, 14.83], [3.722, 5.425, 17.191], [8.892, 9.149, 21.448], [8.217, 6.352, 17.786], [5.145, 5.923, 17.39], [1.26, 0.379, 17.462], [4.045, 1.11, 13.84], [1.875, 8.944, 17.504], [6.068, 7.692, 19.556], [5.702, 4.786, 14.92], [3.116, 8.074, 17.648], [3.207, 0.306, 14.699], [4.351, 8.76, 17.125], [5.378, 0.345, 13.428], [7.506, 7.9, 17.232], [9.92, 5.788, 17.929], [7.508, 4.997, 14.371]]}, "run_times": ["melt and quench of 2 cells with the learned potential PET-MAD, 64 runs (174 atoms): 2,220 to 6,675 s each on 4 vCPUs (AMD EPYC, Intel Xeon).", "r²SCAN relaxation, 128 runs (174 atoms): 137 to 687 s each on 16 vCPUs (AMD EPYC, Intel Xeon).", "HSE06 single point, 4 runs (174 atoms): 412 to 804 s each on 16 vCPUs (AMD EPYC, Intel Xeon)."]}